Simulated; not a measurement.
{"layers_of": "(CH3)3CN", "formula": "C4H9N", "series": "Only the coverage changes.", "face": "Al₃Ta(110)", "about": "Part of a network of reactions for the thermal atomic layer deposition of Al3Ta on itself. The slab was cut from the crystal at rev-vdW-DF2's lattice (a = 3.846, c = 8.550 Å), and is 8.1 Å thick, with its lowest 57% of atoms held and Al outermost. In rev-vdW-DF2 it had the lowest surface energy of 23 endings of 9 low-index faces that aren't polar, each in its smallest cell, at chemical potentials midway between those of the film's equilibria with its two neighbouring solids. In rev-vdW-DF2's tests of this slab with Cl, CO and an adatom, a finer k-mesh than the energies' moved an energy of adsorption by up to 0.01 eV (0.7%), a wider cell (where the site was the same) by 0.01 eV (0.6%), and more held layers by 0.04 eV (2.3%), where the percentages are of those energies' mean size.", "method": "Plane-wave PAW DFT in our DFT code. rev-vdW-DF2 made the structures and vibrations, from starts that learned potentials proposed, and r²SCAN+rVV10, optB88-vdW and RPBE are single points on those structures. optB88-vdW is close kin to rev-vdW-DF2, so their agreement shows little. RPBE has no dispersion, so it binds large fragments too weakly, to the slab and to each other. A star marks what is adsorbed. Energies are electronic, with no zero-point energy unless they say so. PET-MAD ran with D3 dispersion. The slab is Al66Ta18, with its lowest 48 atoms held, in a cell of 1.40 nm² by 27.5 Å, with a dipole correction. Its k-mesh is 2×2 shifted for structures and 3×3 for energies, which are extrapolated from a Gaussian smearing of 0.2 eV. Each energy had a search for lower electronic states. rev-vdW-DF2's also tested for a magnet, and the other methods have spin only where it found one. Each layer is the lowest that was found with every copy whole and touching the slab, and with no atom of the slab over about 1.8 Å from its site. It has to repeat with the cell, so an order that doesn't fit is missed. Copies may not come within bonding distance, of about 1.25 single bonds, except by metal, Si or B atoms, or as bare P. Nothing here tests a layer against breaking up, or against a compound of the film. The cell holds only a few copies, and some counts can't pack evenly in it. So where the binding jumps, and by how much, depends on the cell as well as on the ligand. ", "known_errors": ["Against 9 binding energies of H, O and small molecules on Ru, Rh and Ir, derived from measurements, the mean absolute error was 0.33 eV (29% of the mean size) in rev-vdW-DF2, 0.49 (43%) in r²SCAN+rVV10, 0.33 (29%) in optB88-vdW and 0.29 (25%) in RPBE. In rev-vdW-DF2, all of them were too strong. RPBE's error is mostly that of NH₃ and two alkanes, which it binds too weakly or not at all. In rev-vdW-DF2, 7 differences between them of over 0.2 eV (0.61 on average) were 25% off, and 100% had the right sign. So rev-vdW-DF2 missed our pass mark (0.2 eV and 25%, with differences under 50% off and 85% right in sign). Trends between faces are barely tested. No measured case had a halogen, a precursor or a large ligand, or was on Mo or a compound.", "Against the 7 densest layers seen in vacuum on Ru and Rh, the mean absolute error was 0.10 of a layer (17% of the mean size) in rev-vdW-DF2, 0.14 (23%) in r²SCAN+rVV10, 0.10 (17%) in optB88-vdW and 0.08 (14%) in RPBE. Ours end where one more molecule binds by under 30 kT, partly at assumed temperatures, and Cl's and Br's were 56% and 31% too dense in rev-vdW-DF2, though slow sticking may limit the measured ones. Against 2 measured falls of binding with coverage on Ru, the mean absolute error was 0.18 eV (41% of the mean size) in rev-vdW-DF2, 0.15 (34%) in r²SCAN+rVV10, 0.18 (40%) in optB88-vdW and 0.07 (16%) in RPBE. So rev-vdW-DF2 met our pass mark (20% in the layers, and 0.2 eV and 50% in the falls). No measured case was of a large ligand, or on Mo or a compound.", "For 42 random fragments and faces, a search twice as long from another seed differed by 0.010 eV a copy on average over 216 counts (4% of their mean change with coverage), and 0.24 at worst, where no atom of the slab had moved by over 0.8 Å. Where one had, it was 0.037 eV a copy on average over 69 counts (11% of their mean change with coverage), and 0.23 at worst.", "In 54 random cases with no spin in the narrower cells, VASP's r²SCAN+rVV10 gave the changes in a copy's mean energy with coverage within 0.011 eV of this program's on average (2.4% of their mean size), and 0.05 eV at worst."], "search": "At each count the learned potential PET-MAD began 48 to 96 relaxations, of ordered and random arrangements and of changes to the lowest. Another learned potential also ranked the lowest, with short anneals. DFT relaxed up to 4 of each count, and a lower one may exist.", "reaction": "4 CH4(g) + NH3(g) → (CH3)3CN* + 5 H2(g)", "how_to_read": "A further copy's energy is the mean for those added since the row before. Structures have z from the clean slab's highest atom, and leave out H. Distances between copies leave out H.", "clean_face_in_rev-vdW-DF2": {"sides_Å": [[10.88, 0.0], [-2.72, 12.82]], "repeats_of_its_smallest_cell": 6, "work_function_eV": 4.01, "highest_atoms_Å": "Ta 2.72 0.00 -1.26; Ta 8.16 0.00 -1.26; Ta 5.44 4.28 -1.26; Ta 0.00 4.27 -1.26; Ta 2.72 8.55 -1.26; Ta 8.16 8.55 -1.26; Al 5.44 0.00 -1.05; Al 0.00 0.00 -1.05; Al 8.16 4.28 -1.05; Al 2.72 4.27 -1.05; Al 5.44 8.55 -1.05; Al 0.00 8.55 -1.05; Al 6.80 2.14 0.00; Al 1.36 2.14 0.00; Al -1.36 6.41 0.00; Al 4.08 6.41 0.00; Al 6.80 10.69 0.00; Al 1.36 10.69 0.00; Al 4.08 2.14 0.00; Al 9.52 2.14 0.00; Al 6.80 6.41 0.00; Al 1.36 6.41 0.00; Al 4.08 10.69 0.00; Al -1.36 10.69 0.00"}, "layers": [{"copies": 1, "per_nm²": 0.7, "each_further_copy_eV": {"rev-vdW-DF2": 1.54, "r²SCAN+rVV10": 1.92, "optB88-vdW": 1.38, "RPBE": 3.34, "range": "1.96 eV, 96% of their mean size (0.54 eV without RPBE)", "signs": "agree"}, "in_rev-vdW-DF2": {"copies_by_their_bonds": {"N to 2 Al and 1 Ta": 1}, "bonds_to_the_slab_Å": {"N–Al": "1.87", "N–Ta": "2.45"}, "mean_bader_charge_e": -1.56, "work_function_eV": 3.72, "largest_move_of_a_slab_atom_Å": 0.14, "structure_Å": "C -0.03 1.81 3.06; C 0.00 3.16 2.32; C -1.24 3.97 2.73; C 1.26 3.93 2.74; N 0.00 2.86 0.85"}}, {"copies": 2, "per_nm²": 1.4, "each_further_copy_eV": {"rev-vdW-DF2": 1.47, "r²SCAN+rVV10": 1.84, "optB88-vdW": 1.29, "RPBE": 3.35, "range": "2.06 eV, 104% of their mean size (0.55 eV without RPBE)", "signs": "agree"}, "mean_of_all_copies_eV": {"rev-vdW-DF2": 1.5, "r²SCAN+rVV10": 1.88, "optB88-vdW": 1.34, "RPBE": 3.34}, "in_rev-vdW-DF2": {"copies_by_their_bonds": {"N to 2 Al and 1 Ta": 2}, "bonds_to_the_slab_Å": {"N–Al": "1.87", "N–Ta": "2.46"}, "to_the_nearest_other_copy_Å": "3.73", "mean_bader_charge_e": -1.56, "work_function_eV": 3.47, "largest_move_of_a_slab_atom_Å": 0.14, "structure_Å": "C 0.01 1.86 3.09; C 0.00 3.20 2.32; C -1.25 3.99 2.72; C 1.24 4.00 2.72; N 0.00 2.87 0.86; C 8.15 10.96 3.08; C 8.16 9.62 2.32; C 9.42 8.84 2.72; C 6.92 8.82 2.72; N 8.16 9.95 0.86"}}, {"copies": 3, "per_nm²": 2.2, "each_further_copy_eV": {"rev-vdW-DF2": 2.01, "r²SCAN+rVV10": 2.34, "optB88-vdW": 1.8, "RPBE": 3.99, "range": "2.19 eV, 86% of their mean size (0.54 eV without RPBE)", "signs": "agree"}, "mean_of_all_copies_eV": {"rev-vdW-DF2": 1.67, "r²SCAN+rVV10": 2.03, "optB88-vdW": 1.49, "RPBE": 3.56}, "in_rev-vdW-DF2": {"copies_by_their_bonds": {"N to 2 Al and 1 Ta": 3}, "bonds_to_the_slab_Å": {"N–Al": "1.86 to 1.88", "N–Ta": "2.46 to 2.63"}, "to_the_nearest_other_copy_Å": "3.45 to 3.65", "mean_bader_charge_e": -1.56, "work_function_eV": 3.23, "largest_move_of_a_slab_atom_Å": 0.16, "structure_Å": "C 1.58 8.47 2.70; C 2.77 7.58 2.33; C 4.06 8.30 2.68; C 2.68 6.30 3.18; N 2.73 7.18 0.88; C 6.95 10.49 3.08; C 8.20 9.87 2.44; C 9.43 10.56 3.04; C 8.25 8.38 2.81; N 8.17 10.10 0.95; C 10.22 1.72 3.03; C 10.84 2.96 2.37; C 10.00 4.18 2.76; C 12.28 3.11 2.89; N 10.86 2.74 0.89"}}, {"copies": 4, "per_nm²": 2.9, "each_further_copy_eV": {"rev-vdW-DF2": 2.01, "r²SCAN+rVV10": 2.35, "optB88-vdW": 1.83, "RPBE": 4.33, "range": "2.50 eV, 95% of their mean size (0.52 eV without RPBE)", "signs": "agree"}, "mean_of_all_copies_eV": {"rev-vdW-DF2": 1.76, "r²SCAN+rVV10": 2.11, "optB88-vdW": 1.57, "RPBE": 3.75}, "in_rev-vdW-DF2": {"copies_by_their_bonds": {"N to 2 Al and 1 Ta": 4}, "bonds_to_the_slab_Å": {"N–Al": "1.86", "N–Ta": "2.48"}, "to_the_nearest_other_copy_Å": "3.24", "work_function_eV": 3.1, "largest_move_of_a_slab_atom_Å": 0.14, "structure_Å": "C 4.44 4.14 2.62; C 5.38 5.32 2.33; C 4.91 6.58 3.08; C 6.75 4.93 2.85; N 5.43 5.65 0.87; C -1.00 4.13 2.62; C -0.06 5.31 2.33; C -0.53 6.57 3.08; C 1.32 4.93 2.85; N -0.01 5.65 0.87; C 5.98 10.53 3.08; C 5.51 11.79 2.33; C 4.13 12.17 2.86; C 6.44 12.96 2.62; N 5.45 11.45 0.87; C -1.31 12.17 2.86; C 0.07 11.78 2.33; C 1.00 12.96 2.62; C 0.54 10.52 3.08; N 0.01 11.45 0.87"}}, {"copies": 5, "per_nm²": 3.6, "each_further_copy_eV": {"rev-vdW-DF2": 3.06, "r²SCAN+rVV10": 3.33, "optB88-vdW": 2.82, "RPBE": 5.68, "range": "2.86 eV, 77% of their mean size (0.51 eV without RPBE)", "signs": "agree"}, "mean_of_all_copies_eV": {"rev-vdW-DF2": 2.02, "r²SCAN+rVV10": 2.35, "optB88-vdW": 1.82, "RPBE": 4.14}, "in_rev-vdW-DF2": {"copies_by_their_bonds": {"N to 2 Al and 1 Ta": 4, "N to 2 Al": 1}, "bonds_to_the_slab_Å": {"N–Al": "1.86 to 1.88", "N–Ta": "2.47 to 2.57"}, "to_the_nearest_other_copy_Å": "3.25 to 3.28", "work_function_eV": 2.98, "largest_move_of_a_slab_atom_Å": 0.24, "structure_Å": "C 3.28 8.35 2.74; C 2.30 9.49 2.50; C 0.87 8.95 2.61; C 2.49 10.47 3.68; N 2.55 10.09 1.16; C 6.70 4.21 2.51; C 5.66 5.32 2.37; C 4.35 4.84 2.98; C 6.14 6.55 3.16; N 5.47 5.70 0.93; C -0.74 3.87 2.57; C -0.22 5.29 2.37; C -1.21 6.24 3.05; C 1.14 5.38 3.04; N -0.08 5.66 0.92; C 7.06 12.95 2.42; C 5.85 12.02 2.30; C 6.17 10.79 3.17; C 4.65 12.79 2.82; N 5.60 11.53 0.90; C 1.99 1.89 3.31; C 2.85 1.00 2.41; C 4.31 1.14 2.83; C 2.43 -0.45 2.67; N 2.72 1.41 0.97"}}, {"copies": 6, "per_nm²": 4.3, "each_further_copy_eV": {"rev-vdW-DF2": 3.6, "r²SCAN+rVV10": 3.79, "optB88-vdW": 3.39, "RPBE": 6.6, "range": "3.21 eV, 74% of their mean size (0.40 eV without RPBE)", "signs": "agree"}, "mean_of_all_copies_eV": {"rev-vdW-DF2": 2.28, "r²SCAN+rVV10": 2.59, "optB88-vdW": 2.08, "RPBE": 4.55}, "in_rev-vdW-DF2": {"copies_by_their_bonds": {"N to 2 Al and 1 Ta": 6}, "bonds_to_the_slab_Å": {"N–Al": "1.86 to 1.87", "N–Ta": "2.68"}, "to_the_nearest_other_copy_Å": "3.17", "mean_bader_charge_e": -1.54, "work_function_eV": 3.02, "largest_move_of_a_slab_atom_Å": 0.09, "structure_Å": "C 5.92 2.37 3.48; C 5.36 3.32 2.41; C 3.92 3.64 2.75; C 6.14 4.60 2.54; N 5.44 2.79 1.01; C 3.19 6.64 3.48; C 2.64 7.60 2.41; C 1.20 7.91 2.75; C 3.42 8.88 2.55; N 2.72 7.07 1.01; C 0.48 10.92 3.48; C -0.08 11.87 2.41; C -1.52 12.19 2.74; C 0.70 13.15 2.54; N 0.00 11.34 1.01; C 0.48 2.37 3.48; C -0.08 3.32 2.41; C -1.52 3.64 2.75; C 0.71 4.60 2.54; N 0.00 2.79 1.01; C 8.63 6.64 3.47; C 8.08 7.60 2.41; C 6.64 7.91 2.74; C 8.86 8.88 2.54; N 8.16 7.07 1.01; C 5.91 10.92 3.48; C 5.36 11.87 2.41; C 3.92 12.19 2.75; C 6.14 13.15 2.55; N 5.44 11.34 1.01"}}, {"copies": 7, "per_nm²": 5.0, "mean_of_all_copies_eV": {"rev-vdW-DF2": 3.2, "r²SCAN+rVV10": 3.6, "optB88-vdW": 2.99, "RPBE": 5.51}, "in_rev-vdW-DF2": {"copies_by_their_bonds": {"N to 2 Al and 1 Ta": 5, "N to 1 Al": 1, "N to 2 Al": 1}, "bonds_to_the_slab_Å": {"N–Al": "1.76 to 1.91", "N–Ta": "2.46 to 2.66"}, "to_the_nearest_other_copy_Å": "2.93 to 3.05", "work_function_eV": 3.7, "largest_move_of_a_slab_atom_Å": 1.15, "structure_Å": "C 0.69 6.41 3.19; C 0.04 5.36 2.28; C 1.01 4.21 2.38; C -1.36 5.03 2.76; N 0.00 5.78 0.84; C 3.64 5.28 4.88; C 4.03 6.67 4.29; C 5.44 6.94 4.87; C 3.14 7.68 5.07; N 3.95 6.77 2.83; C 10.36 1.99 3.70; C 8.90 1.63 3.38; C 8.17 2.39 4.55; C 8.62 0.14 3.64; N 8.55 1.91 1.92; C 6.27 4.29 2.60; C 5.32 3.16 2.23; C 5.54 2.00 3.19; C 3.87 3.59 2.39; N 5.57 2.70 0.81; C -0.27 11.54 3.67; C -0.67 12.23 2.33; C -2.18 12.34 2.31; C -0.15 13.65 2.47; N -0.21 11.56 1.05; C 2.79 11.78 2.61; C 2.95 10.30 2.30; C 4.33 9.91 2.79; C 1.88 9.43 2.91; N 2.81 10.19 0.81; C 7.55 9.86 3.49; C 7.98 9.00 2.27; C 7.11 7.77 2.35; C 9.39 8.54 2.55; N 7.96 9.66 0.92"}}], "denser_layers": "The search stopped once further copies bound over 3.5 eV more weakly than a lone one on PET-MAD. ", "whether_the_methods_agree_on_further_copies": {"margin_eV": 0.05, "on_each_member's_sign": {"agree": 6, "disagree": 0}, "on_each_pair's_order": {"agree": 13, "disagree": 0, "too_close_to_tell": 2}}, "doubts": ["Some of these results are doubtful; see the notes after them."], "notes_on_the_results": {"doubts": ["With 7 in the cell, atoms of the slab move by up to 1.1 Å, which the listed structures don't show. So those energies include a lifting of atoms or a rebuilding of the face, which wasn't searched for itself. They can lie several eV a cell above the lowest, so no further copy's energy is listed between such a row and the next."]}, "run_times": ["a search for a fragment's layers with the learned potential PET-MAD (196 atoms): 5,054 s on 16 vCPUs (AMD EPYC).", "anneals by molecular dynamics, and relaxations with a learned potential, and not DFT, 7 runs (98 to 182 atoms): 28 to 116 s each on one shared H100.", "relaxations with a learned potential, and not DFT, 7 runs (98 to 182 atoms): 1 to 3 s each on one shared H100.", "rev-vdW-DF2 relaxation of a slab in our DFT code, 28 runs (84 to 182 atoms): 35 to 1,380 s each on 16 vCPUs (AMD EPYC, Intel Xeon).", "rev-vdW-DF2 single point on a slab in our DFT code, with a search for lower electronic states, 9 runs (84 to 182 atoms): 17 to 744 s each on 16 vCPUs (AMD EPYC, Intel Xeon).", "r²SCAN+rVV10 single point on a slab in our DFT code, with a search for lower electronic states, 8 runs (84 to 182 atoms): 101 to 252 s each on 16 vCPUs (AMD EPYC, Intel Xeon).", "optB88-vdW single point on a slab in our DFT code, with a search for lower electronic states, 8 runs (84 to 182 atoms): 38 to 294 s each on 16 vCPUs (AMD EPYC, Intel Xeon).", "RPBE single point on a slab in our DFT code, with a search for lower electronic states, 8 runs (84 to 182 atoms): 39 to 98 s each on 16 vCPUs (AMD EPYC, Intel Xeon)."]}